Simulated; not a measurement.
{"formula": "RbKMoSe4", "space_group": "P2_1/m", "property": "effective masses", "method": {"name": "r²SCAN+rVV10 without spin–orbit coupling or phonons, as the bare bands' conductivity masses, averaged over each edge's carriers at 300 K", "program": "The DFT code and BoltzTraP2 26.3.1", "known_error": "In our tests against HSE06 with spin–orbit coupling, r²SCAN's mean masses were 8% off for the electrons of 12 semiconductors and 13% off for the holes of nine, which were mostly too light."}, "notes": ["A carrier's mass is the harmonic mean over directions.", "The distance to the next band is the least at one k-point, among the states within 0.1 eV of the edge.", "Coordinates of k are in the reciprocal axes of the conventional cell.", "The remaining notes are on the crystal's structure and ground state.", "The gap in r²SCAN+rVV10 is typically 20 to 30% too narrow, by our tests."], "values": {"electron_mass_mₑ": 1.8, "electron_masses_by_direction_mₑ": {"along b": 0.77, "at 6° from the normal to the ab plane": 4.3, "at 6° from a": 6.1}, "electron_density_of_states_mass_mₑ": 3.2, "effective_density_of_conduction_states_at_300_K_per_cm3": 1.4e+20, "conduction_bottom_at": "near k = (0.13, 0, −0.19)", "distance_to_the_next_conduction_band_eV": 0.07, "hole_mass_mₑ": 0.98, "hole_masses_by_direction_mₑ": {"along b": 0.49, "at 6° from a": 1.1, "at 6° from the normal to the ab plane": 14}, "hole_density_of_states_mass_mₑ": 2.0, "effective_density_of_valence_states_at_300_K_per_cm3": 7.2e+19, "valence_top_at": "zone-boundary point k = (0.5, 0, 0)", "distance_to_the_next_valence_band_eV": 0.01}, "structure": {"cell": {"a": 6.685, "b": 7.115, "c": 9.932, "beta": 110.65}, "sites": [["Rb", "2e", 0.1427, 0.25, 0.3913], ["K", "2e", 0.2973, 0.25, 0.9835], ["Mo", "2e", 0.6657, 0.25, 0.7762], ["Se", "2e", 0.8293, 0.25, 0.0261], ["Se", "2e", 0.9154, 0.25, 0.6634], ["Se", "4f", 0.4474, 0.5097, 0.7054]], "relaxed_in": "r²SCAN+rVV10", "starting_structure": "a calculated one from the Alexandria database"}, "ground_state": {"method": "r²SCAN+rVV10", "program": "dft", "energy_above_hull_meV_per_atom": 4, "magnetic_order": "none"}, "run_times": {"this_property": ["r²SCAN+rVV10 single point with band energies, 5 runs (14 atoms, 24 k-points): from 7 s (bands at 40 k-points) to 55 s (bands at 320 k-points) on 16 vCPUs (Intel Xeon), summing to 2.6 min.", "r²SCAN+rVV10 single point with band energies (14 atoms, 24 k-points, bands at 1 k-point): 16 s on 4 vCPUs (Intel Xeon).", "BoltzTraP2, band interpolation and Boltzmann transport (14 atoms, 7 bands, 529 irreducible k-points): 6 s on 4 vCPUs (AMD EPYC).", "Together these used 43 vCPU-minutes."]}}